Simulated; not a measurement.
{"formula": "Rb5TlS4", "space_group": "Pmmn", "property": "electric field gradients and quadrupole couplings", "method": {"name": "r²SCAN+rVV10", "program": "dft", "known_error": "In our tests on 74 crystals, 83 quadrupole couplings of various elements lay typically 10% from the measured ones, and within 25% four times in five, though small ones can be far off."}, "notes": ["The gradients are for atoms at rest. Vzz is the tensor's principal value of largest size. A coupling is the size of eQVzz/h, for the isotope's tabulated quadrupole moment Q (Stone, IAEA, INDC(NDS)-0833, 2021). A site's number counts its element's sites in the structure's order.", "Spin–orbit coupling is left out, which can move the gradients at and beside Tl. In our tests it moved some heavy elements' by next to nothing, and Bi's in Bi₂Se₃ by over half.", "We haven't compared a gradient at Tl with measurement, so the known error doesn't cover it.", "The remaining notes are on the crystal's structure and ground state.", "The gap in r²SCAN+rVV10 is typically 20 to 30% too narrow, by our tests."], "structure": {"origin_choice": 2, "cell": {"a": 9.609, "b": 10.082, "c": 7.852}, "sites": [["Rb", "2a", 0.25, 0.25, 0.1518], ["Rb", "8g", 0.0101, 0.5567, 0.2634], ["Tl", "2b", 0.25, 0.75, 0.7846], ["S", "4e", 0.25, 0.5377, 0.9685], ["S", "4f", 0.5263, 0.25, 0.3961]], "relaxed_in": "r²SCAN+rVV10", "starting_structure": "a calculated one from the Alexandria database"}, "values": {"sites": {"Rb1": {"Vzz_1e21_V_per_m2": -1.68, "asymmetry": 0.45, "Vzz_axis": "along a", "isotope": "87Rb", "quadrupole_coupling_size_MHz": 5.41, "highest_NQR_line_MHz": 2.8}, "Rb2": {"Vzz_1e21_V_per_m2": 5.94, "asymmetry": 0.68, "Vzz_axis": "at 68° to its shortest bond (to S)", "isotope": "87Rb", "quadrupole_coupling_size_MHz": 19.2, "highest_NQR_line_MHz": 10.3}, "Tl": {"Vzz_1e21_V_per_m2": 4.06, "asymmetry": 0.59}, "S1": {"Vzz_1e21_V_per_m2": 12.4, "asymmetry": 0.16, "isotope": "33S", "quadrupole_coupling_size_MHz": 20.8, "highest_NQR_line_MHz": 10.4}, "S2": {"Vzz_1e21_V_per_m2": 13.2, "asymmetry": 0.02, "isotope": "33S", "quadrupole_coupling_size_MHz": 22.2, "highest_NQR_line_MHz": 11.1}}}, "ground_state": {"method": "r²SCAN+rVV10", "program": "dft", "energy_above_hull_meV_per_atom": 51, "magnetic_order": "none"}, "run_times": {"this_property": ["r²SCAN+rVV10 single point with electric field gradients (20 atoms, 54 k-points): 17 s on 16 vCPUs (Intel Xeon)."]}}